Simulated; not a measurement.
{"formula": "NaPuBr4", "space_group": "C2/m", "property": "orbital make-up of the electronic states", "method": {"name": "r²SCAN+rVV10, with Löwdin's projections of the states", "program": "our DFT code", "known_error": "In our tests on 61 crystals, our DFT code and VASP agreed within 0.05 eV on a centre and 1 point on a share nine times in ten, but another choice of orbitals often changes a share by 10 to 60% of itself, and typically moves a centre by 0.1 eV, or by 0.3 for an early metal's d and 0.7 for a metal's p."}, "notes": ["Our DFT code projects the states on free atoms' orbitals, made orthogonal by Löwdin's method, and our own script averages over energy, so counts and shares are approximate.", "A shell's centre is the mean energy of the middle 80% of its filled states, over all its element's atoms, and its marks are the means around their 10% and 90% points. Its count includes its share of the bonds, so a formally empty shell has one too.", "Energies are from the valence-band top, and states are counted down to −12 eV, or −17 for Pu 6d and Br 4p. A shell may have gaps between its marks, so its centre is a mean and needn't be a level. Weight in a distant band can pull a mark far out, and the centre too.", "In reality the 5f states of Pu are much changed by spin–orbit coupling and by correlation, which are left out, so their figures are only a rough guide.", "The shares of the highest filled and the lowest empty state are means over any states that are degenerate with them. Those within 0.3 eV can differ, since a flatter band nearby can outweigh that state.", "The rest of the states lies in shells that aren't named, such as most elements' outer s, or in no orbital, as between the atoms. Most metals' empty p shells aren't projected on, so their neighbours' counts and shares take in part of that weight.", "The d shell of Pu is wide enough to take in part of the neighbours' states, so its weight in the filled states can be too high.", "These states are calculated without spin–orbit coupling, which would split Br 4p.", "The remaining notes are on the crystal's structure and ground state.", "A partly filled 5f shell has several states in r²SCAN, and a calculation can end in one that is up to 0.1 eV per atom above the lowest, with another gap and another ranking of the magnetic orders.", "r²SCAN puts the filled 5f levels of plutonium too high and the empty ones too low, so the real gap may be much wider than r²SCAN's, as it was by 1.5 to 2 eV in our tests of three dioxides.", "With spin–orbit coupling a gap in r²SCAN+rVV10 is usually too narrow, so it needn't be nearer the real one than the gap without.", "r²SCAN+rVV10 can choose the wrong magnetic order, or give one to a crystal that really has none."], "caution": "The crystal's structure or ground state is in some doubt; see the notes after the results.", "structure": {"cell": {"a": 12.597, "b": 4.356, "c": 7.326, "beta": 100.9}, "sites": [["Na", "2a", 0, 0, 0], ["Pu", "2d", 0, 0.5, 0.5], ["Br", "4i", 0.1279, 0, 0.3882], ["Br", "4i", 0.3777, 0, 0.1358]], "relaxed_in": "r²SCAN+rVV10", "starting_structure": "a calculated one from the Alexandria database"}, "values": {"filled_shells": {"Pu 6d": {"electrons_per_atom": 1.8, "centre_eV": null, "lower_mark_eV": null, "upper_mark_eV": -2.4}, "Pu 5f": {"electrons_per_atom": 5.3, "centre_eV": -0.51, "lower_mark_eV": -2.0, "upper_mark_eV": 0.0}, "Br 4p": {"electrons_per_atom": 5.4, "centre_eV": -2.65, "lower_mark_eV": -3.8, "upper_mark_eV": -1.7}}, "shares_within_0.3_eV_of_the_valence_band_top_percent": {"Pu 5f": 93, "Br 4p": 6, "the rest": 1}, "shares_within_0.3_eV_of_the_conduction_band_bottom_percent": {"Pu 5f": 91, "Br 4p": 8, "the rest": 1}, "shares_of_the_highest_filled_state_percent": {"Pu 5f": 99, "Br 4p": 1}, "shares_of_the_lowest_empty_state_percent": {"Pu 5f": 94, "Br 4p": 5, "the rest": 1}}, "ground_state": {"method": "r²SCAN+rVV10", "program": "our DFT code", "energy_above_hull_meV_per_atom": 44, "magnetic_order": "antiferromagnetic"}, "notes_on_the_results": {"notes": ["Part of Pu 6d lies far down, among the s bands, which pull its lower mark down to −15.0 eV, and can pull its centre too, which comes out at −5.29 eV, so neither is given as a value.", "The remaining notes are on the crystal's structure and ground state.", "The ground state's moments on plutonium are the spins alone, without the orbital moments that spin–orbit coupling brings. The real moments on plutonium, and their order, may be quite different, or they may vanish."]}, "run_times": {"this_property": ["Our DFT code, r²SCAN+rVV10 single point with density of states (12 atoms, 48 k-points, 504-point k-mesh for the density of states, spin-polarised): 2.1 min on 16 vCPUs (Intel Xeon)."]}}